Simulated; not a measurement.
{"material": "Mo₂C on GaN(000-1)", "family": "contacts to nitride semiconductors", "design": {"semiconductor": "GaN", "face": "(000-1)", "contact": "Mo2C"}, "name": "Mo₂C on GaN(000-1)", "semiconductor": "GaN", "semiconductor_face": "(000-1)", "contact": "Mo2C", "contact_structure": "ζ-Fe₂N type", "contact_space_group": "Pbcn", "spin": "none, so any magnetic order is left out", "terminating_element": null, "segregated_element": null, "method": "Periodic cells of alternating semiconductor and contact, each with two interfaces and its own orientation of the contact, which takes the strain. The learned potential PET-MAD chose each cell's endings and arrangement. Our DFT code then relaxed all but the semiconductor's middle in r²SCAN (PAW, 480 eV). A barrier joins r²SCAN's Fermi level to the bulk's HSE06 band edges through the electrostatic potential in that middle, with spin–orbit coupling in the valence edge. It is the named face's, and the interface energy is the mean of that face's and the opposite one's. The interface energy is against the bulk semiconductor and the strained contact, whose strain energy is the learned potential's, at the chemical potentials given, and against the pure element for any added atoms. A relaxation has settled once its forces are under 0.12 eV/Å and the next step promises under 0.03 eV, or once they are under 0.35 eV/Å and two steps have gained under 0.03 eV.", "check_against_measurements": {"summary": "This method failed its comparison with measurements on such contacts. Against published electron barriers of 13 contacts on GaN and AlN, it was 1.16 eV off (root mean square), though studies of n-type and p-type layers differ by more than that among themselves. Within one study, the difference between two contacts was 1.00 eV off, which is worse than the 0.42 eV of predicting none. AlGaN₂, BN, most compounds and interface energies are unchecked. That comparison came before the search was made to favour stoichiometric faces, and a rerun of most of its cases was still worse than predicting none. The calculated gaps of GaN and AlN are 3.15 and 5.61 eV, against a measured 3.43 (Liu et al., MRS Proceedings) and 6.02 (Physical Review B 82, 075208, 2010). So these values are this method's, and aren't known to be a real contact's.", "properties": {}}, "notes": ["with one cell, the barrier is that of the arrangement found, and another search could give a different one", "on this polar face the barrier is rough, as the potential's slope in the semiconductor's middle is followed in a straight line to the face", "every interface is clean and at 0 K; the search lets the outer 3 to 4 Å of each crystal mix, which for a reactive metal can take up most or all of the contact, as that may be only 11 Å thick", "the search is short and can miss the lowest arrangement, and the barriers have no image lowering or band bending", "the k-mesh is shifted to leave out the zone's centre, so states at a band's very edge aren't sampled; a negative barrier means that the Fermi level lies in the band, and its size is rough", "VASP supplied the band edges' small steps from the k-mesh to the true extrema, and the spin–orbit shift", "the search could add or remove outer atoms, so the element that meets the contact needn't be the one that usually ends this face"], "caution": "Some of these results are doubtful; see the notes after them.", "electron_barrier_eV": 1.17, "hole_barrier_eV": 1.98, "hse06_band_gap_eV": 3.15, "interface_energy_J_per_m2": 0.92, "values_are": "means over the cells", "cells_without_a_result": 0, "barrier_standard_error_eV": 0.27, "barrier_standard_error_is": "from the 0.27 eV by which such a contact's cells usually scatter", "chemical_potentials_against_the_elements_eV": {"Ga": -0.65, "N": -0.65, "Mo": -0.13, "C": -0.26}, "cells": [{"contact_face": "(100)", "contact_strains_percent": [6.0, 5.4], "area_angstrom2": 35.2, "formula": "C12Ga32Mo24N36", "electron_barrier_eV": 1.17, "hole_barrier_eV": 1.98, "interface_energy_J_per_m2": 0.92, "rough_electron_barrier_at_the_opposite_face_eV": 1.5, "k_mesh": [6, 4, 1], "largest_force_eV_per_angstrom": 0.071, "relaxation_settled": true, "thickest_mixed_layer_angstrom": 0.0, "contact_atoms": 36, "contact_atoms_over_3.6_angstrom_from_the_semiconductors": 20, "structure_from_the_learned_potential": {"lattice_angstrom": [[4.783, 2.761, 0.0], [-3.188, 5.523, 0.0], [-0.012, 0.009, 35.137]], "species": ["Mo", "Mo", "Mo", "Mo", "C", "C", "Mo", "Mo", "Mo", "Mo", "N", "N", "N", "N", "Ga", "Ga", "Ga", "Ga", "N", "N", "N", "N", "Ga", "Ga", "Ga", "Ga", "N", "N", "N", "N", "Ga", "Ga", "Ga", "Ga", "N", "N", "N", "N", "Ga", "Ga", "Ga", "Ga", "N", "N", "N", "N", "Ga", "Ga", "Ga", "Ga", "N", "N", "N", "N", "Ga", "Ga", "Ga", "Ga", "N", "N", "N", "N", "Ga", "Ga", "Ga", "Ga", "N", "N", "N", "N", "Ga", "Ga", "Ga", "Ga", "N", "N", "N", "N", "Mo", "Mo", "Mo", "Mo", "C", "C", "C", "C", "Mo", "Mo", "Mo", "Mo", "C", "C", "Mo", "Mo", "Mo", "Mo", "C", "C", "Mo", "Mo", "Mo", "Mo", "C", "C"], "cartesian_positions_angstrom": [[3.17, 3.71, -13.293], [-1.574, 6.406, -13.294], [0.008, 3.748, -13.293], [1.662, 6.408, -13.294], [0.027, 7.362, -12.374], [0.015, 1.859, -12.372], [4.774, 2.768, -11.101], [1.6, 2.739, -11.098], [3.169, 5.538, -11.089], [0.004, 5.495, -11.09], [0.01, 3.712, -10.044], [1.628, 6.43, -10.042], [-1.594, 6.384, -10.037], [3.14, 3.706, -10.038], [1.598, 6.439, -8.096], [0.002, 3.681, -8.097], [3.184, 3.684, -8.093], [-1.592, 6.432, -8.091], [4.778, 2.757, -7.465], [1.593, 2.754, -7.465], [0.004, 5.519, -7.459], [-1.591, 2.762, -7.459], [-1.592, 2.762, -5.503], [0.002, 5.522, -5.503], [-0.001, -0.001, -5.506], [1.594, 2.759, -5.506], [1.595, 6.442, -4.874], [-1.595, 6.441, -4.876], [3.188, 3.68, -4.876], [0.001, 3.68, -4.874], [1.594, 6.443, -2.917], [-1.594, 6.443, -2.917], [3.188, 3.682, -2.917], [0.0, 3.682, -2.917], [-1.594, 2.761, -2.277], [0.0, 5.522, -2.277], [0.0, 0.0, -2.277], [1.594, 2.761, -2.277], [-1.594, 2.761, -0.32], [0.0, 5.522, -0.32], [0.0, 0.0, -0.32], [1.594, 2.761, -0.32], [1.594, 6.443, 0.32], [-1.594, 6.443, 0.32], [3.188, 3.682, 0.32], [0.0, 3.682, 0.32], [1.594, 6.443, 2.277], [-1.594, 6.443, 2.277], [3.188, 3.682, 2.277], [0.0, 3.682, 2.277], [-1.594, 2.761, 2.917], [0.0, 5.522, 2.917], [0.0, 0.0, 2.917], [1.594, 2.761, 2.917], [-1.593, 2.765, 4.863], [0.001, 5.525, 4.863], [0.001, 0.003, 4.863], [1.595, 2.764, 4.863], [1.594, 6.446, 5.512], [-1.594, 6.445, 5.51], [3.189, 3.684, 5.51], [0.0, 3.684, 5.512], [-1.594, 6.448, 7.453], [0.001, 3.685, 7.456], [3.189, 3.686, 7.453], [1.594, 6.448, 7.457], [-3.188, 5.528, 8.102], [1.595, 2.765, 8.102], [-0.001, 5.526, 8.104], [-1.595, 2.764, 8.104], [0.004, 0.015, 10.048], [1.605, 2.764, 10.048], [3.185, 5.519, 10.047], [-0.008, 5.529, 10.047], [1.594, 0.93, 10.685], [3.191, 3.684, 10.685], [1.592, 6.452, 10.672], [0.002, 3.682, 10.671], [1.509, 6.503, 12.73], [0.004, 3.583, 12.728], [3.252, 3.641, 12.777], [1.59, 1.007, 12.779], [1.602, 4.608, 13.539], [-1.589, 4.617, 13.538], [-0.039, 1.844, 13.93], [3.168, 1.817, 13.933], [4.854, 2.729, 14.969], [1.592, 2.845, 14.971], [3.056, 5.625, 14.953], [0.017, 5.364, 14.951], [1.627, 4.628, 16.279], [-1.561, 4.629, 16.279], [0.042, 3.726, 17.322], [1.57, 0.937, 17.315], [3.181, 3.666, 17.315], [1.654, 6.465, 17.326], [-0.001, 7.349, 18.414], [-0.023, 1.861, 18.418], [4.796, 2.768, 19.509], [1.6, 2.781, 19.508], [3.128, 5.552, 19.511], [-0.012, 5.477, 19.514], [1.584, 4.602, 20.65], [-1.606, 4.608, 20.651]]}, "structure_relaxed_in_r2scan": {"lattice_angstrom": [[4.783, 2.761, 0.0], [-3.188, 5.523, 0.0], [-0.06, -0.029, 35.216]], "species": ["Mo", "Mo", "Mo", "Mo", "C", "C", "Mo", "Mo", "Mo", "Mo", "N", "N", "N", "N", "Ga", "Ga", "Ga", "Ga", "N", "N", "N", "N", "Ga", "Ga", "Ga", "Ga", "N", "N", "N", "N", "Ga", "Ga", "Ga", "Ga", "N", "N", "N", "N", "Ga", "Ga", "Ga", "Ga", "N", "N", "N", "N", "Ga", "Ga", "Ga", "Ga", "N", "N", "N", "N", "Ga", "Ga", "Ga", "Ga", "N", "N", "N", "N", "Ga", "Ga", "Ga", "Ga", "N", "N", "N", "N", "Ga", "Ga", "Ga", "Ga", "N", "N", "N", "N", "Mo", "Mo", "Mo", "Mo", "C", "C", "C", "C", "Mo", "Mo", "Mo", "Mo", "C", "C", "Mo", "Mo", "Mo", "Mo", "C", "C", "Mo", "Mo", "Mo", "Mo", "C", "C"], "cartesian_positions_angstrom": [[3.248, 3.688, -13.33], [-1.556, 6.481, -13.33], [0.054, 3.773, -13.323], [1.708, 6.434, -13.325], [0.054, 7.365, -12.342], [0.031, 1.879, -12.339], [4.897, 2.714, -11.091], [1.622, 2.874, -11.084], [3.158, 5.594, -11.134], [0.018, 5.462, -11.136], [0.025, 3.707, -10.031], [1.627, 6.447, -10.031], [-1.592, 6.415, -10.042], [3.161, 3.698, -10.046], [1.592, 6.442, -8.094], [-0.001, 3.68, -8.093], [3.19, 3.685, -8.111], [-1.591, 6.444, -8.108], [4.781, 2.763, -7.463], [1.596, 2.76, -7.461], [-0.001, 5.522, -7.458], [-1.595, 2.761, -7.459], [-1.596, 2.76, -5.508], [-0.003, 5.522, -5.508], [-0.002, 0.0, -5.512], [1.593, 2.759, -5.511], [1.593, 6.443, -4.869], [-1.596, 6.442, -4.868], [3.187, 3.681, -4.868], [-0.001, 3.68, -4.868], [1.594, 6.443, -2.917], [-1.594, 6.443, -2.917], [3.188, 3.682, -2.917], [0.0, 3.682, -2.917], [-1.594, 2.761, -2.277], [0.0, 5.522, -2.277], [0.0, 0.0, -2.277], [1.594, 2.761, -2.277], [-1.594, 2.761, -0.32], [0.0, 5.522, -0.32], [0.0, 0.0, -0.32], [1.594, 2.761, -0.32], [1.594, 6.443, 0.32], [-1.594, 6.443, 0.32], [3.188, 3.682, 0.32], [0.0, 3.682, 0.32], [1.594, 6.443, 2.277], [-1.594, 6.443, 2.277], [3.188, 3.682, 2.277], [0.0, 3.682, 2.277], [-1.594, 2.761, 2.917], [0.0, 5.522, 2.917], [0.0, 0.0, 2.917], [1.594, 2.761, 2.917], [-1.594, 2.762, 4.868], [-0.0, 5.523, 4.868], [0.0, 0.001, 4.869], [1.594, 2.762, 4.869], [1.595, 6.444, 5.508], [-1.593, 6.444, 5.509], [3.19, 3.683, 5.509], [0.001, 3.683, 5.508], [-1.591, 6.446, 7.461], [0.003, 3.684, 7.46], [3.192, 3.685, 7.461], [1.596, 6.446, 7.46], [-3.185, 5.525, 8.1], [1.597, 2.765, 8.1], [0.002, 5.523, 8.1], [-1.593, 2.765, 8.1], [0.0, 0.003, 10.06], [1.596, 2.762, 10.06], [3.188, 5.524, 10.058], [-0.0, 5.524, 10.058], [1.599, 0.924, 10.694], [3.192, 3.687, 10.695], [1.591, 6.445, 10.699], [-0.002, 3.68, 10.699], [1.57, 6.465, 12.8], [0.004, 3.65, 12.8], [3.233, 3.665, 12.796], [1.601, 0.974, 12.795], [1.589, 4.599, 13.647], [-1.6, 4.605, 13.646], [0.018, 1.841, 13.865], [3.198, 1.86, 13.864], [4.805, 2.794, 15.028], [1.63, 2.762, 15.031], [3.161, 5.467, 15.026], [-0.066, 5.529, 15.022], [1.575, 4.624, 16.315], [-1.585, 4.582, 16.321], [0.016, 3.673, 17.287], [1.575, 0.946, 17.27], [3.193, 3.661, 17.274], [1.602, 6.456, 17.293], [-0.028, 7.364, 18.452], [-0.016, 1.817, 18.459], [4.758, 2.757, 19.55], [1.579, 2.745, 19.547], [3.116, 5.508, 19.539], [-0.047, 5.482, 19.543], [1.562, 4.611, 20.681], [-1.603, 4.572, 20.678]]}}], "notes_on_the_results": {"known_limit": "This design's search didn't favour stoichiometric faces.", "notes": ["in cell 1 the two interfaces together hold much more N than the semiconductor's formula gives, as the search could add and remove atoms; a real contact with less N to draw on could have another barrier", "the chemical potentials given are in the middle of the range that the two crystals allow; the search could add or remove atoms at those, as if from a reservoir, and the interface energy includes what that gained; had the two crystals been their only source, with pure elements left over, the same cells would give about 1.5 J/m², or less if those elements reacted in turn"]}, "run_times": ["structure search with the learned potential PET-MAD, 2 runs (104 to 171 atoms): 528 to 549 s each on 16 vCPUs (AMD EPYC, Intel Xeon).", "r²SCAN relaxation in our DFT code (104 atoms): 100 s on 16 vCPUs (AMD EPYC).", "r²SCAN single point in our DFT code (104 atoms): 350 s on 16 vCPUs (AMD EPYC)."]}